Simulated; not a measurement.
{"formula": "PdZrSe2", "space_group": "P2_1/c", "property": "effective masses", "method": {"name": "r²SCAN+rVV10 without spin–orbit coupling or phonons, as the bare bands' conductivity masses, averaged over each edge's carriers at 300 K", "program": "The DFT code and BoltzTraP2 26.3.1"}, "notes": ["The layers lie in the bc plane.", "A carrier's mass is the harmonic mean over directions.", "The distance to the next band is the least at one k-point, among the states within 0.1 eV of the edge."], "caution": "Some of these results are doubtful; see the notes after them.", "structure": {"cell": {"a": 7.5, "b": 6.775, "c": 8.364, "beta": 118.32}, "sites": [["Pd", "4e", 0.114, 0.1626, 0.06], ["Zr", "4e", 0.0523, 0.5477, 0.8183], ["Se", "4e", 0.2247, 0.7084, 0.1681], ["Se", "4e", 0.3184, 0.2433, 0.3933]], "relaxed_in": "r²SCAN+rVV10", "starting_structure": "a calculated one from the Alexandria database"}, "values": {"electron_mass_mₑ": 1.2, "electron_masses_by_direction_mₑ": {"along c": 0.63, "along b": 1.1, "normal to the bc plane": 13}, "electron_mass_within_layers_mₑ": 0.8, "electron_density_of_states_mass_mₑ": 1.7, "effective_density_of_conduction_states_at_300_K_per_cm3": 5.6e+19, "conduction_bottom_at": "Γ", "distance_to_the_next_conduction_band_eV": 0.35, "hole_mass_mₑ": 0.67, "hole_masses_by_direction_mₑ": {"at 8° from the normal to the ab plane": 0.34, "at 8° from a": 0.85, "along b": 2.5}, "hole_mass_within_layers_mₑ": 0.64, "hole_density_of_states_mass_mₑ": 1.0, "effective_density_of_valence_states_at_300_K_per_cm3": 2.6e+19, "valence_top_at": "Γ", "distance_to_the_next_valence_band_eV": 0.15}, "ground_state": {"method": "r²SCAN+rVV10", "program": "dft", "energy_above_hull_meV_per_atom": 139, "magnetic_order": "none"}, "notes_on_the_results": {"notes": ["The gap of these bands, 0.26 eV, is well under HSE06's with spin–orbit coupling, 0.64, so their edges may be other states than the real ones, or have other shapes.", "The remaining notes are on the crystal's structure and ground state.", "In r²SCAN+rVV10, a gap as narrow as this crystal's is often half the real one, or less."], "on_the_method": {"known_error": "These bands' gap is far from HSE06's, which our tests don't cover, and a light band's mass can then be off by a factor of two or more."}}, "run_times": {"this_property": ["r²SCAN+rVV10 single point with band energies, 6 runs (16 atoms, 72 k-points): from 22 s (bands at 48 k-points) to 43 s (bands at 320 k-points) on 16 vCPUs (AMD EPYC), summing to 3.4 min.", "BoltzTraP2, band interpolation and Boltzmann transport (16 atoms, 4 bands, 693 irreducible k-points): 22 s on 4 vCPUs (Intel Xeon).", "Together these used 56 vCPU-minutes."]}}